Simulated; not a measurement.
{"formula": "TaW2Mo", "space_group": "Pmmm", "property": "plasma frequency and Fermi velocity", "method": {"name": "r²SCAN", "program": "The DFT code and BoltzTraP2 26.3.1", "known_error": "In our tests on 28 metals, its plasma frequencies missed the measured ones by 13% in the median and were mostly too high, most of all in the magnets Fe and FeSn, at 1.7 and 2.6 times the measured."}, "notes": ["BoltzTraP2 interpolated the bands from 1280 irreducible k-points. The sums over the Fermi surface are at 300 K, without spin–orbit coupling. The plasma frequency is Drude's, unscreened. All electrons are taken to have one mean free path λ, which isn't calculated. Correlations that make electrons heavier are left out."], "structure": {"cell": {"a": 3.192, "b": 4.497, "c": 4.529}, "sites": [["Ta", "1a", 0, 0, 0], ["W", "1d", 0.5, 0, 0.5], ["W", "1g", 0, 0.5, 0.5], ["Mo", "1f", 0.5, 0.5, 0]], "relaxed_in": "r²SCAN", "starting_structure": "a calculated one from the Alexandria database"}, "values": {"plasma_frequency_eV": 6.76, "rms_fermi_velocity_1e5_m_per_s": 8.81, "resistivity_times_mean_free_path_1e-16_ohm_m2": 10.4, "lowest_plasma_frequency_eV": 6.61, "highest_plasma_frequency_eV": 6.9, "resistivity_times_mean_free_path_along_best_axis_1e-16_ohm_m2": 10.1, "resistivity_times_mean_free_path_along_worst_axis_1e-16_ohm_m2": 10.7}, "ground_state": {"method": "r²SCAN", "program": "dft", "energy_above_hull_meV_per_atom": 13, "magnetic_order": "none"}, "notes_on_the_results": {"notes": ["The plasma frequency is 6.90 eV along a, 6.77 along c and 6.61 along b, with a root mean square of 6.76. On their own k-mesh, these sums have 0.37 states per eV and atom at the Fermi level.", "The resistivity times λ is 10.1 × 10⁻¹⁶ Ω m² along a, 10.3 along c and 10.7 along b, with a harmonic mean of 10.4.", "The remaining notes are on the crystal's structure and ground state.", "Another structure of this formula, one from Alexandria in space group Immm, lies 7 meV per atom below the crystal."]}, "run_times": {"this_property": ["r²SCAN single point with band energies, 4 runs (4 atoms, 648 k-points): from 12 s (bands at 205 k-points) to 19 s (bands at 320 k-points) on 4 vCPUs (Intel Xeon), summing to 66 s.", "r²SCAN single point with band energies (4 atoms, 648 k-points, bands at 1,280 k-points): 8 s on 16 vCPUs (Intel Xeon).", "BoltzTraP2, band interpolation and Boltzmann transport, 3 runs (4 atoms, 7 bands): from 20 s (1,280 irreducible k-points) to 29 s (205 irreducible k-points) on 4 vCPUs (Intel Xeon), summing to 71 s.", "Together these used 11 vCPU-minutes."]}}